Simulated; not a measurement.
{"formula": "Co2MoAl", "space_group": "P4/mmm", "property": "electric field gradients and quadrupole couplings", "method": {"name": "r²SCAN", "program": "dft", "known_error": "In our tests on 74 crystals, none a known magnet or with a U, 83 quadrupole couplings lay typically 10% from the measured ones, but small ones can be far off, and in four salts with nearly degenerate d orbitals Fe's Mössbauer splittings were mostly 1.6 to 3 times too large."}, "notes": ["The gradients are for atoms at rest. Vzz is the tensor's principal value of largest size. A coupling is the size of eQVzz/h, for the isotope's tabulated quadrupole moment Q (Stone, IAEA, INDC(NDS)-0833, 2021).", "The gradients are those of the magnetic state, whose order, uneven filling of the orbitals or slight distortion can give a site a gradient or an asymmetry that the structure's symmetry forbids. Where it makes a site's atoms differ, the largest is given. An NQR line leaves out the hyperfine field of that order, which would split it.", "The remaining notes are on the crystal's structure and ground state.", "r²SCAN puts the magnetic metals Cr, Fe and Co too low in energy beside many of their compounds, so one that has been made can seem unstable, most of all where that element is among its competing phases.", "r²SCAN can give a metal moments that are too large, or that the real one lacks, and can choose the wrong order."], "caution": "Some of these results are doubtful; see the notes after them.", "values": {"sites": {"Co": {"Vzz_1e21_V_per_m2": 0.89, "asymmetry": 0.0, "isotope": "59Co", "quadrupole_coupling_size_MHz": 9.05, "highest_NQR_line_MHz": 1.94}, "Mo": {"Vzz_1e21_V_per_m2": 2.79, "asymmetry": 0.0, "isotope": "95Mo", "quadrupole_coupling_size_MHz": 1.48, "highest_NQR_line_MHz": 0.445}, "Al": {"Vzz_1e21_V_per_m2": -0.12, "asymmetry": 0.0, "Vzz_axis": "along c", "isotope": "27Al", "quadrupole_coupling_size_MHz": 0.424, "highest_NQR_line_MHz": 0.127}}}, "structure": {"cell": {"a": 2.754, "c": 6.518}, "sites": [["Co", "2g", 0, 0, 0.2665], ["Mo", "1c", 0.5, 0.5, 0], ["Al", "1d", 0.5, 0.5, 0.5]], "relaxed_in": "r²SCAN", "starting_structure": "a calculated one from the Alexandria database"}, "ground_state": {"method": "r²SCAN", "program": "dft", "energy_above_hull_meV_per_atom": 59, "magnetic_order": "antiferromagnetic"}, "notes_on_the_results": {"notes": ["By Löwdin's projections, Al's p orbital along the axis of Vzz holds 0.95 electrons, and the two across it 0.82 each on average. These counts move charge from anions to cations, so they compare only between sites with like neighbours, and to about 0.03 electron. In our tests an imbalance of under 0.2 electron followed the gradient poorly.", "At Co and Mo, a coarser mesh of k-points may change the gradient by up to a quarter, or by 0.04 × 10²¹ V/m² where it is small."]}, "run_times": {"this_property": ["r²SCAN single point with electric field gradients, 2 runs (8 atoms, spin-polarised): 22 s (1,944 k-points) and 31 s (3,969 k-points) on 16 vCPUs (AMD EPYC).", "r²SCAN single point (8 atoms, 972 k-points, spin-polarised): 41 s on 4 vCPUs (AMD EPYC).", "Together these used 17 vCPU-minutes."]}}